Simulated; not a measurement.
{"formula": "LaPt", "space_group": "Cmcm", "property": "relaxed structure and ground state", "method": {"name": "vdW-DF3-opt2", "program": "VASP 6.6.1", "in_general": "The crystal is relaxed with density functional theory in VASP, a plane-wave PAW code, using vdW-DF3-opt2, a nonlocal van der Waals functional, with spin. DFT starts from a learned potential's guess (PET-MAD or PET-OMat) where that lies near the starting structure, and from the starting structure too where the guess goes far. A few collinear magnetic orders are tried wherever a moment survives, and the relaxation keeps the starting symmetry unless such an order lowers it. All this is at 0 K, for perfectly ordered crystals, without zero-point energy, spin–orbit coupling or a Hubbard U. VASP gives the energies, forces and stresses, and our own optimiser moves the atoms and the cell, with the stress corrected for the finite cutoff."}, "values": {"volume_Å3_per_atom": 24.87, "density_g_per_cm3": 11.15, "formation_energy_eV_per_atom": -1.192, "band_gap_eV": 0.0, "magnetic_order": "none"}, "structure": {"cell": {"a": 3.951, "b": 11.091, "c": 4.541}, "sites": [["La", "4c", 0, 0.135, 0.25], ["Pt", "4c", 0, 0.4073, 0.25]], "relaxed_in": "vdW-DF3-opt2", "starting_structure": "a calculated one from the Materials Project", "before_relaxation": {"space_group": "Cmcm", "cell": {"a": 3.985, "b": 11.166, "c": 4.546}, "sites": [["La", "4c", 0, 0.1356, 0.25], ["Pt", "4c", 0, 0.4088, 0.25]]}}, "notes_on_the_results": {"notes": ["Relaxed LaPt: space group Cmcm, 4 atoms in the primitive cell, 24.87 Å³ per atom, 11.15 g/cm³", "Neighbours: La has 7 Pt (1 at 3.02, 4 at 3.05 and 2 at 3.21 Å) and 8 La (2 at 3.76, 4 at 3.94 and 2 at 3.95 Å). Pt has 7 La (1 at 3.02, 4 at 3.05 and 2 at 3.21 Å) and 2 Pt at 3.06 Å.", "Formation energy: −1.192 eV per atom, from double hcp La (space group P6_3/mmc) and fcc Pt (space group Fm-3m).", "Magnetism: no moments. No lower state came from starting with parallel or opposed spins.", "Band gap (vdW-DF3-opt2): none, so it is a metal. The density of states at the Fermi level, averaged over about 0.1 eV, is 0.73 per eV per atom."]}, "run_times": {"this_calculation": ["VASP, vdW-DF3-opt2 single point, 8 runs (light settings): from 34 s (4 atoms, 240 k-points) to 8.5 min (4 atoms, 48 k-points, spin-polarised) on 16 vCPUs, summing to 18 min.", "The learned potential PET-OMat, finite-difference Hessian to precondition DFT's relaxation, 2 runs (4 atoms): 8 s each on 4 vCPUs (Intel Xeon).", "VASP, vdW-DF3-opt2 relaxation, 2 runs (4 atoms): 7.0 min (1,200 k-points, 4 steps) and 31 min (200 k-points, 5 steps) on 16 vCPUs (AMD EPYC).", "VASP, vdW-DF3-opt2 single point with band energies (4 atoms, 480 k-points, bands at 214 k-points): 1.9 min on 16 vCPUs (AMD EPYC).", "Together these used 16 vCPU-hours."]}}